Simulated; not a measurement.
{"step": "SiH2Cl2* → SiHCl2* + H*", "covered_by": "dmap*, 3 in the cell, or 1.9 a nm²", "abbreviations": {"dmap": "1-dimethylamino-2-propoxide, C5H12NO"}, "face": "NiSi(111)", "about": "Part of a network of reactions for the thermal atomic layer deposition of NiSi on itself. The slab was cut from the crystal at rev-vdW-DF2's lattice (a = 5.156, b = 3.364, c = 5.600 Å), and is 8.2 Å thick, with its lowest 57% of atoms held and Ni and Si outermost. In rev-vdW-DF2 it had the lowest surface energy, by only 1 to 3%, of 39 endings of 9 low-index faces that aren't polar, each in its smallest cell, at chemical potentials midway between those of the film's equilibria with its two neighbouring solids. In rev-vdW-DF2's tests of this slab with Cl, CO and an adatom, a finer k-mesh than the energies' moved an energy of adsorption by up to 0.01 eV (0.8%), a wider cell (where the site was the same) by 0.009 eV (0.7%), and more held layers by 0.03 eV (2.3%), where the percentages are of those energies' mean size.", "method": "Plane-wave PAW DFT in our DFT code. rev-vdW-DF2 made the structures and vibrations, from starts that learned potentials proposed, and r²SCAN+rVV10, optB88-vdW and RPBE are single points on those structures. optB88-vdW is close kin to rev-vdW-DF2, so their agreement shows little. RPBE has no dispersion, so it binds large fragments too weakly, to the slab and to each other. A star marks what is adsorbed. Energies are electronic, with no zero-point energy unless they say so. PET-MAD ran with D3 dispersion. The slab is Ni56Si64, with its lowest 68 atoms held, in a cell of 1.54 nm² by 27.5 Å, with a dipole correction. Its k-mesh is 2×2 shifted for structures and 3×3 shifted for energies, which are extrapolated from a Gaussian smearing of 0.2 eV. Each energy had a search for lower electronic states. rev-vdW-DF2's also tested for a magnet, and the other methods have spin only where it found one. In a bond or a structure the slab's atoms are marked (s) and the layer's (l), and z is from the slab's highest atom under the layer alone. Atoms count as bonded within 1.22 times the sum of their covalent radii plus 0.1 Å, and hollows of different stacking aren't told apart. Wavenumbers are with the slab held still, so by the reduced mass the stretch of a bond to one of its atoms is too low, by up to about half where that atom is much the lighter. The layer is held still too, so the stretch of a heavy atom's bond to one of its light atoms can be several times too low. The layer's copies are spectators, and whatever the equation names is added to them. Every structure has that same count, which stay whole on the slab but are arranged anew, and its energy is taken against the layer alone, as its own search arranged it, which needn't be the lowest way. What is added can squeeze the spectators into the rest of a small cell, which can cost more than on a wide face at this coverage. Only a metal atom that is added, bare or in a complex, may bond to spectators, and not if one of its ligands is their like. Any other bond to one counts as another species, and so as another step. Whether such a layer would form, or last at a process's temperature, isn't tested here. Each reactant and product is at its lowest found, in a cell of its own with the whole layer. But SiH2Cl2* was sought by landing the free molecule, so a lower form may lie behind a barrier. A path may pass through such a form, and the values still count from the given one.", "the_layer_alone_in_rev-vdW-DF2": {"copies_by_their_bonds": {"N to 1 Si; O to 1 Si": 3}}, "search": "The learned potential PET-MAD began 18 scans and 40 guesses with the bonds half made, tried tops in 112 further arrangements of the spectators, and refined the lowest. DFT tried 3 of its lowest paths, and a lower one may exist. Moves between sites, of the spectators too, are taken to be faster than the step.", "known_errors": ["Against 15 barriers of small molecules on Ru, Rh, Ir and NiAl, derived from measurements (three are those of functionals that match molecular beams, one of them RPBE), the mean absolute error was 0.41 eV (46% of the mean size) in rev-vdW-DF2, 0.50 (55%) in r²SCAN+rVV10, 0.35 (39%) in optB88-vdW and 0.16 (18%) in RPBE. On average rev-vdW-DF2 put the 7 from the gas 0.56 eV (77%) too low, the 5 splittings on the surface 0.29 eV (31%) too low and the 3 recombinations 0.28 eV (22%) too high. In rev-vdW-DF2, 29 differences between them of over 0.2 eV (0.87 on average) were 58% off, and 86% had the right sign. So rev-vdW-DF2 missed our pass mark (0.2 eV and 25%, with differences under 50% off and 85% right in sign). RPBE met it. Trends between faces are barely tested. No measured case had a halogen, a precursor or a large ligand, or was on Mo or a silicide.", "That check is of clean faces. Among spectators only two values were checked, water's binding among O on Ru and CO's barrier to burning among O on Rh (with 0.44 of a layer, against the measured 0.5), and the mean absolute error was 0.18 eV (20% of the mean size) in rev-vdW-DF2, 0.33 (37%) in r²SCAN+rVV10, 0.18 (21%) in optB88-vdW and 0.27 (30%) in RPBE. These are too few for a pass.", "A lower arrangement may exist. A fragment that is no step's reactant has seldom had such a start.", "Of 161 random states and tops on covered faces, a search twice as long from another seed found one lower by over 0.1 eV for 29 (18%), by 1.12 eV at most, and only a higher one for 25. It found one for 1 of the 2 that had none.", "In 14 random cases with no spin in the narrower cells, VASP's r²SCAN+rVV10 gave the saddles' heights over their two ends within 0.008 eV of this program's on average (1.0% of their mean size), and 0.04 eV at worst."], "outcome": "On the lowest proposed path DFT found no saddle, and its start relaxed straight to the products. The top is no stationary point: DFT relaxed it with its reacting coordinates held where PET-MAD's path was highest, and with springs on any other bond within the adsorbate that was about to part.", "reaction_energy_eV": {"covered": {"rev-vdW-DF2": -1.49, "r²SCAN+rVV10": -1.7, "optB88-vdW": -1.55, "RPBE": -1.34, "range": "0.36 eV, 24% of their mean size (0.21 eV without RPBE)", "signs": "agree"}, "clean": {"rev-vdW-DF2": -1.27, "r²SCAN+rVV10": -1.47, "optB88-vdW": -1.24, "RPBE": -1.21}}, "in_rev-vdW-DF2": {"apart": {"SiH2Cl2*": "it lies clear of the slab", "SiHCl2*": "Si to 1 Si", "H*": "H to 1 Si"}, "along_the_path": {"top": {"eV_against_the_top_on_the_structures_mesh": 0.0, "parting_Si2–H3_Å": 1.48, "bonded": "Si to 1 Si"}, "after": {"eV_against_the_top_on_the_structures_mesh": -0.53, "parting_Si2–H3_Å": 3.12, "bonded": "Si to 1 Si; H to 1 Si"}}, "at_the_top": {"bonds_to_the_slab_Å": {"Si2–Si(s)": [2.61]}, "own_bonds_Å": {"Cl1–Si2": 2.12, "Si2–H3": 1.48, "Si2–H4": 1.5, "Si2–Cl5": 2.23}, "bader_charge_e": -0.35, "bader_charges_e": {"Cl1": -0.76, "Si2": 2.42, "H3": -0.62, "H4": -0.63, "Cl5": -0.76}, "work_function_eV": {"the_layer_alone": 2.56, "with_it": 3.48}, "wavenumbers_cm-1": "36 42 78 82 118 165 180 292 422 462 698 763 799 2050 2125", "to_the_nearest_spectators_Å": ["Cl1–H(l) 2.91", "Cl5–H(l) 3.06", "Si2–O(l) 3.41"], "structure_Å": "Cl1 0.00 0.00 3.27; Si2 0.25 1.93 2.44; H3 -0.89 2.62 1.79; H4 1.68 2.37 2.32; Cl5 -0.07 3.02 4.36; Si(s) 0.52 1.02 0.01; H(l) 2.21 -1.72 4.07; H(l) 2.26 4.90 3.70; O(l) -2.70 0.69 1.29"}}, "notes": ["Some of the clean face's values are from a cell of another width.", "The two faces' tops are bound in unlike ways, so their difference includes a change of path.", "Where a top lies below the reactants or the products, the barrier is only the rise to the higher of those.", "In RPBE the reactant lies above the free molecule at this structure, so barriers and rates from that state mean little there."], "doubts": ["The barrier to getting through the layer from the gas has no estimate here, and may be what limits this step.", "Some of these results are doubtful; see the notes after them."], "notes_on_the_results": {"doubts": ["In rev-vdW-DF2 1 of 4 starts of SiH2Cl2* didn't stay as they were. The lowest of those became SiHCl2* + H*, 0.64 eV below the given state, which may be short-lived."]}, "run_times": ["a search for a fragment's layers with the learned potential PET-MAD (272 atoms): 9,160 s on 16 vCPUs (AMD EPYC).", "anneals by molecular dynamics, and relaxations with a learned potential, and not DFT (177 atoms): 153 s on one shared H100.", "relaxations with a learned potential, and not DFT (177 atoms): 2 s on one shared H100.", "rev-vdW-DF2 relaxation of a slab in our DFT code, 5 runs (177 atoms): 172 to 413 s each on 16 vCPUs (AMD EPYC).", "rev-vdW-DF2 single point on a slab in our DFT code, with a search for lower electronic states, 4 runs (177 to 182 atoms): 72 to 1,631 s each on 16 vCPUs (AMD EPYC, Intel Xeon).", "a search for a fragment's poses with the learned potential PET-MAD (125 atoms): 690 s on 16 vCPUs (AMD EPYC).", "a search for a step's saddles with the learned potential PET-MAD, 2 runs (125 to 182 atoms): 2,945 to 8,726 s each on 16 vCPUs (Intel Xeon).", "a search for a fragment's poses among spectators with the learned potential PET-MAD (182 atoms): 858 s on 16 vCPUs (AMD EPYC).", "rev-vdW-DF2 search for a saddle and its ends in our DFT code, with the learned potential PET-MAD choosing the steps (182 atoms): 3,360 s on 16 vCPUs (Intel Xeon).", "r²SCAN+rVV10 single point on a slab in our DFT code, with a search for lower electronic states, 2 runs (177 to 182 atoms): 343 to 1,168 s each on 16 vCPUs (AMD EPYC, Intel Xeon).", "optB88-vdW single point on a slab in our DFT code, with a search for lower electronic states, 2 runs (177 to 182 atoms): 128 to 342 s each on 16 vCPUs (Intel Xeon).", "RPBE single point on a slab in our DFT code, with a search for lower electronic states, 2 runs (177 to 182 atoms): 104 to 108 s each on 16 vCPUs (Intel Xeon).", "rev-vdW-DF2 force constants of an adsorbate by finite differences in our DFT code (182 atoms): 1,110 s on 16 vCPUs (Intel Xeon)."]}